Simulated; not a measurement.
{"material": "Li5In4", "space_group": "P-3m1 (164)", "method": "Plane-wave PAW DFT in our DFT code, on a perfect, fully ordered crystal, which may really be disordered, or stable only at another pressure or temperature. The main method, r²SCAN, relaxed it at 0 K within its space group, and searched its primitive cell for a lower electronic or magnetic state. Its Fermi surface is in r²SCAN, PBEsol, LAK (the meta-GGA of Lebeda, Aschebrock and Kümmel), HSE06 and r²SCAN with spin–orbit coupling, all from that structure and any moments, with no further search. Spin–orbit coupling is left out unless it's named. The interpolated bands were cut into sheets at a row of energies, for a thermal mean at 295 K, and Chambers's formula was summed over the electrons' semiclassical orbits on them, without magnetic breakdown. Except in any section on phonons, the scattering isn't calculated. Every state is assumed to have either the same mean free path λ or the same relaxation time, whose size then cancels from the weak-field Hall coefficient.", "definitions": "The Hall tensor R is that of E = (R B) × J, and is negative for electrons. Its mean is a third of its trace. The Hall density is 1/|eR|, from that mean, and counts the carriers only for a single round pocket. ρλ is the resistivity times an equal path, and its mean is that of the mean conductivity. The Hall mobility is the size of the mean R over the mean resistivity, so in an anisotropic metal it mixes directions. It's left out where the anisotropy is extreme, or puts it above the mobility for every choice of axes. The ballistic conductance is per area of the named plane. x lies along a, y in the plane of a and b, and z at right angles to both.", "tests": "Our tests, as shares of a Hall tensor's largest component (or of 0.5e-10 m³/C, if that is more), for assumed scattering: in the main method, finer meshes and sheets moved about 4,000 metals' tensors at 0 K by a median 0.3%, about one in 100 by over 10%, and the worst by 56%. Our own sum over the triangles stands in for the orbits where the usual sheets failed, where ρλ differs over tenfold between directions, or where the tensors at 0 and 295 K lie very far apart. In PBEsol, VASP with BoltzTraP2 repeated 131 cells of up to 8 atoms within a median 2.5% for equal paths and 5% for equal times, though a tenth were over about 20% off, and the worst 73%. The finer settings moved the mean transverse magnetoresistance at 100 T nm by a median 0.3% of itself and up to 20%, where it's over 0.001%. HSE06's k-mesh is twice as coarse as the others', and neither it nor the phonons' meshes were tested.", "lab_check": "Our Hall coefficients missed their lab check, which was fixed beforehand for equal paths. In 15 nonmagnetic compounds at room temperature, two of them silicides and none an aluminide, the main method's differed from the measured ones by a median 59%, with one sign wrong, and 5 of 14 elements' signs were wrong too. For equal times the compounds' differed by 57%, with no sign wrong. With the phonons' own scattering they differed by 39%, with no sign wrong, in the 14 that gave a value. Most of the measurements are of films or were read off figures, and three doubtful ones were left out. Other studies of three of our worst misses, which we looked for only afterwards, differ from those used by up to tenfold and lie nearer to ours, so these figures may overstate our errors up to twofold.", "series": ["The In–Li system: Hall coefficients"], "with_the_phonons'_scattering": "Its phonons weren't calculated, so its stability is unchecked too.", "Hall_coefficient_at_295_K_for_assumed_scattering_1e-10_m3_C": {"r²SCAN": {"equal_mean_free_paths": {"field along a": 5.54, "field along c": 11.7, "mean": 7.59}, "equal_relaxation_times": {"field along a": 4.15, "field along c": 7.62, "mean": 5.3}}, "PBEsol": {"equal_mean_free_paths": {"field along a": 5.37, "field along c": 13.0, "mean": 7.92}, "equal_relaxation_times": {"field along a": 4.03, "field along c": 7.51, "mean": 5.19}}, "LAK": {"equal_mean_free_paths": {"field along a": 5.82, "field along c": 11.6, "mean": 7.75}, "equal_relaxation_times": {"field along a": 4.53, "field along c": 7.89, "mean": 5.65}}, "HSE06": {"equal_mean_free_paths": {"field along a": 5.69, "field along c": 11.9, "mean": 7.76}, "equal_relaxation_times": {"field along a": 4.37, "field along c": 7.67, "mean": 5.47}}, "r²SCAN with spin–orbit coupling": {"equal_mean_free_paths": {"field along a": 5.37, "field along c": 12.4, "mean": 7.72}, "equal_relaxation_times": {"field along a": 4.24, "field along c": 7.98, "mean": 5.49}}}, "its_mean_for_equal_paths": {"sign": "All 5 methods with a value have it positive, though they share that assumption.", "range_across_methods_1e-10_m3_C": 0.33, "as_percent_of_their_mean_size": 4.3}, "from_that_mean": {"r²SCAN": {"sign": "as of holes", "Hall_density_1e22_per_cm3": 0.822, "Hall_density_per_atom": 0.159, "Hall_mobility_for_each_nm_of_path_cm2_V_s": 3.11}, "PBEsol": {"sign": "as of holes", "Hall_density_1e22_per_cm3": 0.788, "Hall_density_per_atom": 0.152, "Hall_mobility_for_each_nm_of_path_cm2_V_s": 3.35}, "LAK": {"sign": "as of holes", "Hall_density_1e22_per_cm3": 0.806, "Hall_density_per_atom": 0.156, "Hall_mobility_for_each_nm_of_path_cm2_V_s": 3.16}, "HSE06": {"sign": "as of holes", "Hall_density_1e22_per_cm3": 0.804, "Hall_density_per_atom": 0.155, "Hall_mobility_for_each_nm_of_path_cm2_V_s": 3.17}, "r²SCAN with spin–orbit coupling": {"sign": "as of holes", "Hall_density_1e22_per_cm3": 0.809, "Hall_density_per_atom": 0.156, "Hall_mobility_for_each_nm_of_path_cm2_V_s": 3.13}}, "by_band_in_r²SCAN_for_equal_paths": {"about": "The bands near the Fermi level, upwards in energy, but for those with next to no part. Two that a screw axis sticks together on a face of the zone count as one.", "bands": [{"percent_of_the_conductivity": 0.3, "part_of_the_mean_Hall_coefficient_1e-10_m3_C": 0.3}, {"percent_of_the_conductivity": 0.8, "part_of_the_mean_Hall_coefficient_1e-10_m3_C": 0.437}, {"percent_of_the_conductivity": 9.2, "part_of_the_mean_Hall_coefficient_1e-10_m3_C": 1.98}, {"percent_of_the_conductivity": 21.5, "part_of_the_mean_Hall_coefficient_1e-10_m3_C": 2.5}, {"percent_of_the_conductivity": 68.2, "part_of_the_mean_Hall_coefficient_1e-10_m3_C": 2.38}]}, "magnetoresistance": {"about": "The rise of the resistivity in a field, in % and to no finer than 0.001, for equal paths. It depends only on the field times the path. A mean is over fields and currents along x, y and z. These values have no lab check.", "transverse_mean": {"r²SCAN": {"100 T nm": 1.7, "1000 T nm": 34.0}, "PBEsol": {"100 T nm": 2.0, "1000 T nm": 37.0}, "LAK": {"100 T nm": 1.7, "1000 T nm": 33.0}, "HSE06": {"100 T nm": 1.7, "1000 T nm": 34.0}, "r²SCAN with spin–orbit coupling": {"100 T nm": 1.4, "1000 T nm": 33.0}}, "longitudinal_mean": {"r²SCAN": {"100 T nm": 0.86, "1000 T nm": 27.0}, "PBEsol": {"100 T nm": 0.93, "1000 T nm": 28.0}, "LAK": {"100 T nm": 0.84, "1000 T nm": 27.0}, "HSE06": {"100 T nm": 0.85, "1000 T nm": 27.0}, "r²SCAN with spin–orbit coupling": {"100 T nm": 0.72, "1000 T nm": 26.0}}, "in_r²SCAN_at_100_T_nm": {"field along x": {"current along x": 0.86, "current along y": 1.3, "current along z": 1.9}, "field along y": {"current along x": 1.3, "current along y": 0.82, "current along z": 1.9}, "field along z": {"current along x": 2.0, "current along y": 2.0, "current along z": 0.91}}}, "Fermi_surface": {"r²SCAN": {"rho_lambda_1e-16_ohm_m2": {"along a": 24.6, "along c": 24.1, "mean": 24.4}, "mean_speed_1e5_m_s": 10.2, "ballistic_conductance_1e15_S_m2": {"(0001)": 0.316, "(10-10)": 0.305, "(11-20)": 0.307, "(10-11)": 0.303}}, "PBEsol": {"rho_lambda_1e-16_ohm_m2": {"along a": 23.4, "along c": 24.1, "mean": 23.6}, "mean_speed_1e5_m_s": 9.66, "ballistic_conductance_1e15_S_m2": {"(0001)": 0.319, "(10-10)": 0.317, "(11-20)": 0.32, "(10-11)": 0.315}}, "LAK": {"rho_lambda_1e-16_ohm_m2": {"along a": 24.8, "along c": 24.0, "mean": 24.5}, "mean_speed_1e5_m_s": 10.7, "ballistic_conductance_1e15_S_m2": {"(0001)": 0.317, "(10-10)": 0.303, "(11-20)": 0.305, "(10-11)": 0.3}}, "HSE06": {"rho_lambda_1e-16_ohm_m2": {"along a": 24.6, "along c": 24.2, "mean": 24.5}, "mean_speed_1e5_m_s": 11.0, "ballistic_conductance_1e15_S_m2": {"(0001)": 0.315, "(10-10)": 0.304, "(11-20)": 0.306, "(10-11)": 0.301}}, "r²SCAN with spin–orbit coupling": {"rho_lambda_1e-16_ohm_m2": {"along a": 24.3, "along c": 25.3, "mean": 24.7}, "mean_speed_1e5_m_s": 9.94, "ballistic_conductance_1e15_S_m2": {"(0001)": 0.307, "(10-10)": 0.307, "(11-20)": 0.309, "(10-11)": 0.299}}}, "at_0_K": {"Hall_coefficient_1e-10_m3_C": {"r²SCAN": {"equal_mean_free_paths": {"field along a": 5.62, "field along c": 11.8, "mean": 7.69}, "equal_relaxation_times": {"field along a": 4.15, "field along c": 7.45, "mean": 5.25}}}, "largest_change_of_a_component_with_finer_meshes_and_sheets_in_r²SCAN": {"equal_mean_free_paths": {"1e-10_m3_C": 0.009, "percent_of_the_largest_component": 0.1}, "equal_relaxation_times": {"1e-10_m3_C": 0.015, "percent_of_the_largest_component": 0.2}}}, "copper_calculated_likewise": {"Hall_coefficient_at_295_K_1e-10_m3_C": {"with_the_phonons'_scattering": {"r²SCAN": -0.399, "PBEsol": -0.389, "RPBE": -0.477}, "equal_mean_free_paths": {"r²SCAN": -0.357, "PBEsol": -0.358, "LAK": -0.35, "HSE06": -0.375}, "equal_relaxation_times": {"r²SCAN": -0.452, "PBEsol": -0.453, "LAK": -0.444, "HSE06": -0.472}}, "transverse_magnetoresistance_at_100_T_nm_percent": {"r²SCAN": 0.027, "PBEsol": 0.027, "LAK": 0.027, "HSE06": 0.028}}, "structure_in_r²SCAN": {"conventional_cell": {"lengths_A": [4.7666, 4.7666, 8.8321], "angles_deg": [90.0, 90.0, 120.0]}, "primitive_vectors_A": [[4.7666, 0.0, 0.0], [-2.3833, 4.128, 0.0], [0.0, 0.0, 8.8321]], "fractional_sites": [["Li", 0.0, 0.0, 0.0], ["Li", 0.3333, 0.6667, 0.1201], ["Li", 0.6667, 0.3333, 0.8799], ["Li", 0.3333, 0.6667, 0.4521], ["Li", 0.6667, 0.3333, 0.5479], ["In", 0.0, 0.0, 0.3323], ["In", 0.0, 0.0, 0.6677], ["In", 0.3333, 0.6667, 0.7921], ["In", 0.6667, 0.3333, 0.2079]]}, "run_times": ["r²SCAN relaxation of the crystal, with a search for lower electronic states, in our DFT code (9 atoms): 53 s on 32 vCPUs (Intel Xeon).", "r²SCAN Fermi sheets at 295 K, with their orbits in a magnetic field, in our DFT code (9 atoms): 297 s on 16 vCPUs (Intel Xeon).", "r²SCAN Fermi sheets at 0 K, with their orbits in a magnetic field, in our DFT code, 2 runs (9 atoms): 19 to 56 s each on 16 vCPUs (AMD EPYC, Intel Xeon).", "PBEsol Fermi sheets at 295 K, with their orbits in a magnetic field, in our DFT code (9 atoms): 145 s on 16 vCPUs (Intel Xeon).", "LAK Fermi sheets at 295 K, with their orbits in a magnetic field, in our DFT code (9 atoms): 85 s on 16 vCPUs (Intel Xeon).", "HSE06 Fermi sheets at 295 K, with their orbits in a magnetic field, in our DFT code (9 atoms): 96 s on 16 vCPUs (AMD EPYC).", "r²SCAN with spin–orbit coupling Fermi sheets at 295 K, with their orbits in a magnetic field, in our DFT code (9 atoms): 215 s on 16 vCPUs (Intel Xeon)."]}